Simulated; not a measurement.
{"formula": "U6Ni", "space_group": "I4/mcm", "property": "relaxed structure and formation energy", "method": {"name": "r²SCAN", "program": "dft", "known_error": "On compounds of Pa to Cm in our tests, with or without rVV10, it missed over 50 measured formation enthalpies by 0.07 to 0.08 eV per atom and 147 volumes by 2.2% on average. Its competing phases and elements may have used any of our builds. Put on one zero, their energies agreed within 0.13 meV per atom in nine of ten, but about one magnetic run in fifty ended in another state."}, "notes": ["A learned potential took the relaxation's first steps, and DFT finished it. No distortion of lower symmetry was looked for, except any that an order of spins or orbitals brings, so the crystal may be unstable against one.", "The values with spin–orbit coupling rest on a further run, with no atom moved and the spins started along c. All the others leave it out. With Pa to Cm we haven't tested the coupling's effect on the formation energy against measurement, and it can differ much between functionals and between programs.", "The hull is built from a list of measured and predicted phases of these elements, in the same method. Most of those were relaxed by a learned potential and then loosely by DFT, which in a few left the potential's cell as it was.", "In our tests the cohesive energies of 22 transition metals missed by 0.4 eV per atom on average, and a compound carries its elements' errors in proportion.", "In our tests the cohesive energies of Th to Cm missed by up to 1 eV per atom.", "The states at the Fermi level are averaged over about 0.1 eV.", "A label such as U1 counts that element's sites, in the structure's order.", "Our list of phases has no other structure of this formula, so none was compared.", "A partly filled 5f shell has several states in r²SCAN, and a calculation can end in one that is up to 0.1 eV per atom above the lowest, with another gap and another ranking of the magnetic orders. In our tests, r²SCAN's volumes for metals with moments on uranium ran from 4% too small to 7% too large.", "The moments on uranium are the spins alone, without the orbital moment, which opposes the spin and is usually as large or larger. The real moments on uranium, and their order, may be quite different, and in many such metals they vanish.", "Uranium has no stable isotope, so this crystal is radioactive.", "DFT can miss strong correlation in the 5f bands of uranium, so the real states at the Fermi level may be quite different.", "r²SCAN can give a metal moments that are too large, or that the real one lacks, and can choose the wrong order."], "caution": "Some of these results are doubtful; see the notes after them.", "structure": {"cell": {"a": 10.29, "c": 5.069}, "sites": [["U", "8h", 0.0943, 0.5943, 0], ["U", "16k", 0.1096, 0.2163, 0], ["Ni", "4a", 0, 0, 0.25]], "relaxed_in": "r²SCAN", "before_relaxation": {"source": "a measured one from the Crystallography Open Database", "space_group": "I4/mcm", "cell": {"a": 10.37, "c": 5.21}, "sites": [["U", "8h", 0.0932, 0.5932, 0], ["U", "16k", 0.1021, 0.2141, 0], ["Ni", "4a", 0, 0, 0.25]]}}, "values": {"formation_energy_eV_per_atom": -0.015, "energy_above_hull_meV_per_atom": 69, "cohesive_energy_eV_per_atom": 5.36, "band_gap_eV": 0.0, "states_at_fermi_level_per_eV_per_atom": 1.78, "unenhanced_sommerfeld_coefficient_mJ_per_K2_per_mol_of_atoms": 4.19, "density_g_per_cm3": 18.4, "volume_Å3_per_atom": 19.17, "magnetic_order": "ferromagnetic", "kind_of_order_is_decided_in_this_method": false, "net_moment_μB_per_formula_unit": 1.56, "formation_energy_with_spin_orbit_eV_per_atom": -0.044, "band_gap_with_spin_orbit_eV": 0.0, "states_at_fermi_level_with_spin_orbit_per_eV_per_atom": 1.9, "dimensions_of_bonding": 3, "is_polar": false, "nearest_neighbours_Å": {"Ni–Ni": 2.53, "U–U": 2.53}, "neighbours": {"U1": "13 U at 2.74 to 3.30 Å", "U2": "11 U (1 at 2.53 and 10 at 2.86 to 3.53 Å) and 2 Ni at 2.80 Å", "Ni": "2 Ni at 2.53 Å (180° apart) and 8 U at 2.80 Å"}, "lowest_mixture_of_other_formulas": [{"formula": "U", "share_of_atoms": 0.714}, {"formula": "UNi", "space_group": "Fd-3m", "share_of_atoms": 0.286, "formation_energy_eV_per_atom": -0.295, "structure_is_from": "Alexandria"}], "energy_above_that_mixture_meV_per_atom": 69}, "measured": ["Measured at an unlisted temperature: a = 10.370 Å and c = 5.210 Å (Baenziger et al., Acta Crystallographica 3, 34, 1950; COD 2310165). The relaxed volume is 4.2% smaller. In the measured cell, the relaxed fractional coordinates put every atom within 0.09 Å of its measured place.", "The measured superconducting critical temperature is 0.33 K (quoted by Aoki et al., arXiv:1606.04706, 2016).", "Measured: density 17.6 g/cm³.", "Measured: volume 20.01 Å³/atom (diffraction)."], "notes_on_the_results": {"notes": ["The formation energy is relative to α-U and ferromagnetic fcc Ni.", "The relaxed crystal is itself among the listed phases, one from the Materials Project, and the Materials Project or the COD lists a sample in its space group.", "The magnetic order is undecided, since the lowest states are too close to rank with confidence."]}, "run_times": {"relaxation_and_ground_state": ["r²SCAN single point, 4 runs (14 atoms): from 19 s (160 k-points, light settings) to 52 s (192 k-points, spin-polarised, light settings) on 4 vCPUs (AMD EPYC), summing to 2.3 min.", "r²SCAN single point, 15 runs (spin-polarised): from 26 s (14 atoms, 160 k-points, light settings) to 4.3 min (56 atoms, 48 k-points, light settings) on 16 vCPUs (AMD EPYC), summing to 23 min.", "r²SCAN single point (56 atoms, 192 k-points, spin-polarised): 14 min on 32 vCPUs (AMD EPYC).", "r²SCAN relaxation, 6 runs (spin-polarised): from 4.9 min (14 atoms, 160 k-points, 8 steps) to 78 min (28 atoms, 384 k-points, 7 steps) on 16 vCPUs (AMD EPYC), summing to 1.9 h.", "r²SCAN relaxation, unfinished (56 atoms, 48 k-points, spin-polarised): 5.0 h on 32 vCPUs (AMD EPYC).", "r²SCAN single point with band energies (14 atoms, 768 k-points, bands at 129 k-points, spin-polarised): 71 s on 16 vCPUs (AMD EPYC).", "r²SCAN single point with density of states (14 atoms, 81 k-points, 648-point k-mesh for the density of states, spin-polarised): 27 s on 16 vCPUs (AMD EPYC).", "r²SCAN+SOC single point with density of states (14 atoms, 81 k-points, 648-point k-mesh for the density of states): 87 s on 16 vCPUs (AMD EPYC).", "Together these used 205 vCPU-hours."]}}